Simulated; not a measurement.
{"formula": "Li4P2S6", "space_group": "P-3m1", "property": "point defect", "of": {"defect": "As on S's site", "site": ["S", "6i", 0.2253, 0.7747, 0.2392]}, "method": {"name": "HSE06 supercell at one k-point, with the atoms held where r²SCAN left them after a search in PBEsol, and corrected for its size", "program": "VASP 6.6.1, with our DFT code for the band gap and the permittivities, and pydefect 0.10.1 for the correction"}, "notes": ["Only the nearest neighbours are listed, so longer bonds may be left out.", "The remaining notes are on the crystal's structure and ground state.", "The gap in r²SCAN is typically 20 to 30% too narrow, by our tests."], "caution": "Some of these results are doubtful; see the notes after them.", "values": {"host_band_gap_eV": 3.72, "stable_charges": [3, 2, 1, 0, -1], "transition_levels": [{"charges": "+3/+2", "above_valence_band_eV": 0.33, "below_conduction_band_eV": 3.39}, {"charges": "+2/+1", "above_valence_band_eV": 0.41, "below_conduction_band_eV": 3.31}, {"charges": "+1/0", "above_valence_band_eV": 1.39, "below_conduction_band_eV": 2.33}, {"charges": "0/-1", "above_valence_band_eV": 1.77, "below_conduction_band_eV": 1.95}]}, "structure": {"cell": {"a": 10.541, "c": 6.608}, "sites": [["Li", "6g", 0.3331, 0, 0], ["Li", "6h", 0.3335, 0, 0.5], ["P", "2c", 0, 0, 0.3302], ["P", "2d", "1/3", "2/3", 0.1654], ["P", "2d", "1/3", "2/3", 0.8239], ["S", "6i", 0.1082, 0.8918, 0.7412], ["S", "6i", 0.2253, 0.7747, 0.2392], ["S", "6i", 0.4416, 0.5584, 0.7534]], "relaxed_in": "r²SCAN", "starting_structure": "a calculated one from the Materials Cloud three-dimensional crystals database, as copied in the data set Massive Atomic Diversity"}, "ground_state": {"method": "r²SCAN", "program": "our DFT code", "energy_above_hull_meV_per_atom": 0, "magnetic_order": "none"}, "notes_on_the_results": {"notes": ["Charges from +3 to −1 were calculated, in a supercell of 72 atoms whose images lie 10.5 Å apart. There, at one mean-value k-point, away from Γ, VASP relaxed 19 defect structures with PBEsol, and then, with r²SCAN, the best at each charge that the defect held. A relaxation stops, often at its first step in the second functional, once it is predicted to gain under 4 meV more in the first or 8 meV in the second, and that gain is counted. One that runs out of steps may have up to 50 meV left. The size correction (after Kumagai and Oba) uses a static permittivity of 9.2 to 11.3 by axis. Of three sites it is on the one that is lowest at a charge of −1, by 0.01 and 0.01 eV in PBEsol. Its other charges were started only there, and on another site its levels may differ.", "VASP then ran HSE06 on five of the defect's structures and on the perfect cell, with the atoms held. Those are the states that were stable in r²SCAN or might become so, and the hybrid hasn't tested any other charge. The valence-band top is the perfect cell's highest level, moved by r²SCAN's step from its k-point to the true top, and the gap of 3.7 eV is HSE06's by our DFT code.", "As the Fermi level rises through the gap, the defect's charge goes from +3 to +2, then +1, then 0, then −1. (+3/+2) lies 0.33 eV above the valence-band top and 3.39 eV below the conduction-band bottom. (+2/+1) lies 0.41 eV above the valence-band top and 3.31 eV below the conduction-band bottom. (+1/0) lies 1.39 eV above the valence-band top and 2.33 eV below the conduction-band bottom. (0/−1) lies 1.77 eV above the valence-band top and 1.95 eV below the conduction-band bottom.", "Counting from the valence-band top, the study from r²SCAN's energies, in the same gap, has (+3/+2) at 0.23 eV; (+2/+1) at 0.48 eV; (+1/0) at 1.28 eV; (0/−1) at 1.80 eV.", "At a charge of −1, it has 1 P at 2.15 Å and 4 Li at 2.59 Å, where S had 1 P at 2.03 Å and 4 Li at 2.59 to 2.68 Å. At a charge of 0, with one unpaired electron and 66% of the atoms' spin on one As, it has 1 P at 2.23 Å and 1 Li at 2.66 Å, where S had 1 P at 2.03 Å and 1 Li at 2.59 Å. At a charge of +1, it has 1 S at 2.25 Å, 1 P at 2.32 Å and 2 Li at 2.68 Å, where S had 1 P at 2.03 Å and 2 Li at 2.68 Å, and lies 0.9 Å off the site, and one S atom has moved 0.9 Å towards the defect's site. At a charge of +2, with one unpaired electron and 61% of the atoms' spin on one As, it has 1 S at 2.27 Å and 1 P at 2.35 Å, where S had 1 P at 2.03 Å, and lies 0.9 Å off the site, and one S atom has moved 0.9 Å towards the defect's site. At a charge of +3, it has 2 S at 2.32 Å and 1 P at 2.44 Å, where S had 1 P at 2.03 Å, and lies 1.2 Å off the site, and 2 S atoms have moved 0.6 to 0.7 Å towards the defect's site.", "The charge +2 is stable by only 0.04 eV, which is within this method's error, so it may not be stable at all. HSE06 often makes so wide a gap too narrow, by a few tenths of an eV or, in the widest, by over 2 eV, so levels may lie further from one edge or both than is given, and one just inside the true gap may be missed.", "The remaining notes are on the crystal's structure and ground state.", "Learned potentials relaxed some other structures of this formula and put them higher, and DFT didn't calculate them, so one may still be lower."], "on_the_method": {"known_error": "Only two deep acceptors' levels were checked, which were 0.06 and 0.13 eV deeper than measured."}}, "run_times": {"this_property": ["Our DFT code, r²SCAN single point (36 atoms, 18 k-points): 13 s on 4 vCPUs (Intel Xeon).", "Our DFT code, HSE06 single point with band energies (36 atoms, 9 k-points, bands at 2 k-points): 2.0 min on 16 vCPUs (Intel Xeon).", "Our DFT code, r²SCAN single point with band energies (36 atoms, 36 k-points, bands at 4 k-points): 13 s on 16 vCPUs (AMD EPYC).", "Our DFT code, r²SCAN DFPT Γ-point phonons, permittivity and Born charges with their ground state (36 atoms, 18 k-points, further k-points of its own for the field's response): 63 s on 16 vCPUs (Intel Xeon).", "pydefect, finite-size charge corrections, 24 runs: 1 to 3 s each on 4 vCPUs (AMD EPYC), summing to 55 s.", "Its runs, timed or not, include those on the perfect crystal, and the semilocal search for the defect's structures."]}}